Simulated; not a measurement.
{"formula": "SrLu2O4", "space_group": "Cmcm", "property": "band gap under pressure", "method": {"name": "r²SCAN, from cells of slightly less and more volume with the shape and atoms relaxed, at 0 K", "program": "dft", "known_error": "In our tests of r²SCAN on nine mostly stiff crystals without moments, the gap's dE/d ln V was on average 1.0 eV from the measured one and its dE/dP 7 meV per GPa, though a soft crystal's error per GPa can be many times that."}, "notes": ["The remaining notes are on the crystal's structure and ground state.", "The gap in r²SCAN is typically 20 to 30% too narrow, by our tests."], "caution": "The crystal's structure or ground state is in some doubt; see the notes after the results.", "structure": {"cell": {"a": 3.295, "b": 10.907, "c": 10.968}, "sites": [["Sr", "4c", 0, 0.113, 0.25], ["Lu", "8f", 0, 0.3667, 0.0721], ["O", "4a", 0, 0, 0], ["O", "4c", 0, 0.4487, 0.25], ["O", "8f", 0, 0.2639, 0.6077]], "relaxed_in": "r²SCAN", "starting_structure": "a calculated one from the Materials Project"}, "values": {"gap_slope_with_pressure_meV_per_GPa": -21.7, "gap_slope_with_log_volume_eV": 3.02, "least_direct_gap_slope_with_log_volume_eV": 2.88, "hydrostatic_bulk_modulus_GPa": 139}, "ground_state": {"method": "r²SCAN", "program": "dft", "energy_above_hull_meV_per_atom": 33, "band_gap_eV": 3.45, "magnetic_order": "none"}, "notes_on_the_results": {"notes": ["With 2% less and more volume (steps of 0.02 in ln V), and the shape and atoms relaxed, the pressure changes by +2.91 and −2.65 GPa, which is a bulk modulus of 139 GPa. Each 1% of volume changes a by 0.32%, b by 0.30% and c by 0.38%.", "The r²SCAN gap changes by −62 meV when squeezed and by +59 meV when stretched, so dE/d ln V is 3.02 eV and dE/dP is −21.7 meV per GPa.", "The least direct gap changes by −59 meV when squeezed and by +57 meV when stretched, so its dE/d ln V is 2.88 eV and its dE/dP is −20.7 meV per GPa.", "The remaining notes are on the crystal's structure and ground state.", "The crystal lies 33 meV per atom above another structure of this formula, one from the Materials Project in space group Pnma."]}, "run_times": {"this_property": ["r²SCAN relaxation in a fixed cell, 6 runs (14 atoms, 192 k-points): from 12 s (1 step) to 21 s (5 steps) on 16 vCPUs (AMD EPYC), summing to 1.8 min.", "r²SCAN single point with band energies, 3 runs (14 atoms, bands at 28 k-points): from 17 s (48 k-points) to 18 s (81 k-points) on 4 vCPUs (AMD EPYC), summing to 53 s.", "Together these used 32 vCPU-minutes."]}}